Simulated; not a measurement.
{"property": "XPS core-level shifts at a defect", "host": "α-quartz SiO₂", "formula": "SiO2", "space_group": "P3_221", "defect": "Ge on a site of Si next to an interstitial H", "symbol": "Ge_Si–H_i(-1)", "charge": -1, "series": ["Core-level shifts of Ge in α-quartz SiO₂", "Core-level shifts of the host's atoms around a guest on a site of Si next to an interstitial H in α-quartz SiO₂"], "method": "Every value is calculated by DFT, and not measured, in the plane-wave PAW program VASP 6.6.1. The cell has 144 sites, on a lattice from r²SCAN in our DFT code, with one mean-value k-point, a cutoff of 410 eV, a finer grid for the density than usual and the PAW files Ge_d_GW, H, O and Si_GW. The start is the lowest state of this charge in an earlier search of many sites, shapes and spins, in r²SCAN and HSE06. Its relaxation is in the meta-GGA r²SCAN, as a closed shell. That state's bonds, charges and core levels are used to choose at most three atoms, within 5.5 Å of the defect. On that structure, r²SCAN, the screened hybrid HSE06 and the GGA PBEsol give each one's binding energy as the difference of two total energies (ΔSCF), without and with a whole core hole. Its electron leaves the cell, the valence electrons relax, and the atoms and the other core electrons are held. The hole has no spin, and there is no spin–orbit coupling. Such an energy holds a constant of the PAW file, so only its shift is given, from a reference in the same supercell. Our own code aligns each cell with the perfect one by its far atoms' core levels, and takes out the potential of a charged defect's images, as Kumagai and Oba's point charges (Phys. Rev. B 89, 195205) in the crystal's calculated static permittivity. Bader charges are from critic2, with the smooth valence density summed in the whole density's basins, so they can differ from all-electron ones. The warm-ups start from neutral atoms' density, which in a charged cell draws a harmless warning from VASP's mixer (BRMIX).", "definitions": "A positive shift is to a higher binding energy. It's that between two peaks of one sample, with one Fermi level, in the limit of few defects. A defect that moves the Fermi level also moves all the peaks together, which isn't counted. A charged defect's own potential is counted, with no screening by free carriers or by a nearby defect of the other sign. The initial-state part is from the Kohn–Sham core level in the ground state, and the screening part is the rest, which is negative where the electrons screen the hole better than at the reference. The final state is the one that an SCF with a closed shell reached, and there are no satellites, widths or intensities. Few atoms lie beside a dilute defect, so a shift doesn't show that its peak could be seen. A small v is a vacancy.", "lab_check": "This method missed its lab check, whose mark was a mean miss of 25%. On 36 shifts of a host's atom with one or two known bonds changed, r²SCAN's mean miss was 0.63 eV, or 56% of the measured shifts' mean size (59% in HSE06 and 52% in PBEsol). Of the 34 that were measured at 0.3 eV or more, it gave 33 the right sign and 1 almost no shift, but it gave the smaller shift of Si–H in silicon the wrong sign. All are lines of O, C, Si, Ge or As, so no metal's line was checked, and none was measured at a lone defect in a bulk crystal. They are of the same bond at a surface, at an interface or in a film, where its strain, screening and charge differ. Our shift was too large in 13 of the 14 where our defect was charged (mostly O–H), and too small in 15 of the 22 where it was neutral. On 6 shifts between two forms of a guest, mostly in heavily doped or implanted samples, r²SCAN's mean miss was 2.55 eV (89%), with every sign right. Most of that miss is from two shifts in SiO₂ between forms of opposite charge, which it made about 2.5 times too large.", "known_error": "In our tests in r²SCAN, a cell about twice as large moved 35 shifts at 16 charged defects by a mean 0.02 eV (1.5% of their mean size) and at most 0.08, and 12 shifts at 6 neutral ones by a mean 0.04 eV (6%) and at most 0.15, at a deep defect in silicon. A cutoff of 600 eV with harder PAW files for the light elements moved 20 shifts by a mean 0.01 eV (0.7%). Like atoms' core levels in the perfect cells differ by up to 0.04 eV, and mostly by under 0.01, so a shift of under 0.1 eV means little. Searching 61 defects again, with three times the random moves, found a lower state at 7 of their 183 stable charges (4%).", "notes": ["H has no core level."], "lines": [{"line": "Ge 2p", "atom": "Ge1", "which": "the defect's own Ge", "neighbours_in_r²SCAN": "3 O at 1.86 to 1.89 Å", "Bader_charge_in_r²SCAN_e": 1.35, "against": "the line of Ge_Si(0) in the same crystal", "shift_eV": {"r²SCAN": -3.38, "HSE06": -3.42, "PBEsol": -3.23}, "agreement_between_methods": "The three methods agree on the sign. They span 0.19 eV, or 6% of their mean size.", "parts_in_r²SCAN_eV": {"initial_state": -3.13, "screening": -0.25}, "alignment_and_images_included_in_r²SCAN_eV": -0.72, "reference_sites_in_r²SCAN": [{"neighbours": "4 O at 1.73 to 1.74 Å", "Bader_charge_e": 2.58}]}, {"line": "O 1s", "atom": "O3", "which": "an O that is bonded to H, and is on or near a site of its own, 1.0 Å from the nearest part of the defect", "neighbours_in_r²SCAN": "1 H at 0.98 Å and 1 Si at 1.59 Å", "Bader_charge_in_r²SCAN_e": -1.51, "against": "the line of O in the perfect crystal", "shift_eV": {"r²SCAN": -1.72, "HSE06": -1.72, "PBEsol": -1.71}, "agreement_between_methods": "The three methods agree on the sign. They span 0.01 eV, or 1% of their mean size.", "parts_in_r²SCAN_eV": {"initial_state": -1.83, "screening": 0.11}, "alignment_and_images_included_in_r²SCAN_eV": -0.73, "reference_sites_in_r²SCAN": [{"neighbours": "2 Si at 1.61 to 1.62 Å", "Bader_charge_e": -1.63}]}, {"line": "O 1s", "atom": "O5", "which": "of the O at and around the defect, the one with the largest initial-state shift, which is on or near a site of its own, 1.7 Å from the nearest part of the defect", "neighbours_in_r²SCAN": "1 Si at 1.59 Å and 1 Ge at 1.89 Å", "Bader_charge_in_r²SCAN_e": -1.49, "against": "the line of O in the perfect crystal", "shift_eV": {"r²SCAN": -2.93, "HSE06": -2.95, "PBEsol": -2.85}, "agreement_between_methods": "The three methods agree on the sign. They span 0.10 eV, or 3% of their mean size.", "parts_in_r²SCAN_eV": {"initial_state": -2.23, "screening": -0.7}, "alignment_and_images_included_in_r²SCAN_eV": -0.74, "reference_sites_in_r²SCAN": [{"neighbours": "2 Si at 1.61 to 1.62 Å", "Bader_charge_e": -1.63}]}], "structure_in_r²SCAN": {"shape": "One Ge lies between the sites, with 3 O at 1.86 to 1.89 Å. One H lies between the sites, with 1 O at 0.98 Å. A 4-fold site of Si is empty, 1.50 Å from the Ge and 1.26 Å from the H. Those two atoms are 2.64 Å apart.", "largest_force_eV_per_Å": 0.02, "triplet_above_the_closed_shell_at_this_structure_and_k_point_eV": 4.51, "nearest_and_most_shifted_atoms": {"columns": "atom, x, y and z (Å from the defect's middle), Bader charge (e), and initial-state shift (eV; Ge 2p, O 1s and Si 2p) from its own site in the perfect crystal, or for one of the defect's own atoms from its reference", "rows": ["Ge1 0.268 -1.276 0.407 +1.35 -3.13", "H2 -0.414 1.204 -0.173 +0.70 –", "O3 -0.210 1.883 -0.856 -1.51 -1.83", "O4 -1.059 -0.013 0.718 -1.51 -1.76", "O5 1.624 0.022 0.584 -1.49 -2.23", "O6 0.198 -1.104 -1.464 -1.48 -2.12", "Si7 -1.284 2.163 -2.001 +3.24 -1.24", "O8 -0.392 2.677 2.201 -1.63 -0.75", "Si9 1.129 -2.183 -2.166 +3.24 -1.38", "O10 2.171 -2.821 -1.078 -1.64 -0.94", "Si11 -2.398 -0.055 1.564 +3.25 -1.25", "Si12 2.694 -0.268 1.717 +3.24 -1.43", "O13 -2.187 0.916 -2.517 -1.63 -0.85", "O14 2.367 -1.672 2.495 -1.64 -0.96", "O15 -0.950 -4.079 0.503 -1.65 -0.69", "O16 -2.308 3.322 -1.466 -1.63 -0.85"]}, "references": {"Ge_Si(0)": "One Ge lies on a 4-fold site of Si, with 4 O at 1.73 to 1.74 Å."}, "primitive_cell_Å": ["4.9192 0.0000 0.0000", "-2.4596 4.2602 0.0000", "0.0000 0.0000 5.4160"], "supercell_matrix": [[-2, 1, 0], [-2, -3, 0], [2, 1, 2]], "nearest_image_Å": 13}, "run_times": ["r²SCAN relaxation in VASP, with core levels and a triplet's single point, 2 runs (144 to 145 atoms): 1,085 to 1,355 s each on 16 vCPUs (AMD EPYC).", "r²SCAN relaxation of the perfect cell in VASP, with core levels (144 atoms): 308 s on 16 vCPUs (AMD EPYC).", "r²SCAN single point in VASP, and its Bader charges in critic2, 3 runs (144 to 145 atoms): 343 to 444 s each on 16 vCPUs (AMD EPYC).", "r²SCAN single points without a core hole and with each, in VASP, from a semilocal warm-up, 3 runs (144 to 145 atoms): 367 to 744 s each on 16 vCPUs (AMD EPYC, Intel Xeon).", "HSE06 single point without a core hole, in VASP, from a semilocal warm-up, 3 runs (144 to 145 atoms): 564 to 655 s each on 16 vCPUs (AMD EPYC, Intel Xeon).", "HSE06 single point with a core hole, in VASP, from a semilocal warm-up, 5 runs (144 to 145 atoms): 572 to 984 s each on 16 vCPUs (AMD EPYC, Intel Xeon).", "PBEsol single points without a core hole and with each, in VASP, from a semilocal warm-up, 3 runs (144 to 145 atoms): 124 to 452 s each on 16 vCPUs (AMD EPYC, Intel Xeon).", "PBEsol single point without a core hole, in VASP, from a semilocal warm-up (144 atoms): 79 s on 16 vCPUs (Intel Xeon)."]}